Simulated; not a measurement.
{"formula": "Ba3Ag3Zn", "space_group": "C2/m", "property": "Bader charges", "method": {"name": "r²SCAN, with Bader's analysis of the density", "program": "our DFT code", "known_error": "In our tests on over 100 crystals, our DFT code's and VASP's mean charges of an element differed by 0.01 e in the median, and by about 0.3 e at most, in perchlorates, where our DFT code's match a calculation with all the electrons."}, "notes": ["Sites are numbered by element in the order of the structure's list, and are given only where an element's atoms differ by 0.05 e or more.", "A Bader charge is not an oxidation state: in a salt it's usually smaller, and in an alloy it also counts how the atoms share the space.", "Our own script averages the atoms' charges, and gives any maximum of the density on a bond between two like atoms of a non-metal or metalloid to those atoms.", "Electrons between the atoms, as in an electride, count as an atom's unless the density has a maximum there."], "values": {"mean_charges_e": {"Ba": 1.14, "Ag": -1.0, "Zn": -0.4}, "charges_of_unlike_sites_e": {"Ba1": 1.11, "Ba2": 1.1, "Ba3": 1.2, "Ag1": -0.81, "Ag2": -1.09, "Ag3": -1.11}, "mean_basin_volumes_Å3": {"Ba": 32.6, "Ag": 36.2, "Zn": 26.1}}, "structure": {"cell": {"a": 12.367, "b": 4.68, "c": 17.042, "beta": 109.53}, "sites": [["Ba", "4i", 0.0348, 0, 0.2697], ["Ba", "4i", 0.1737, 0, 0.578], ["Ba", "4i", 0.3244, 0, 0.9002], ["Ag", "4i", 0.0617, 0, 0.942], ["Ag", "4i", 0.3319, 0, 0.2618], ["Ag", "4i", 0.4698, 0, 0.5775], ["Zn", "4i", 0.3953, 0, 0.1195]], "relaxed_in": "r²SCAN", "starting_structure": "a calculated one from the Alexandria database"}, "ground_state": {"method": "r²SCAN", "program": "our DFT code", "energy_above_hull_meV_per_atom": 15, "magnetic_order": "none"}, "run_times": {"this_property": ["Our DFT code, r²SCAN single point with Bader charges (14 atoms, 225 k-points): 31 s on 16 vCPUs (AMD EPYC)."]}}